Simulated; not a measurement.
{"series": "Interstitial Ag at the perfect screw dislocation (glide set) in diamond-cubic elements", "what_changes": "the host", "about": "These values are gathered from the members' own records, and the series may have further members that aren't given here. A pair of members is compared in the methods that have both. The methods disagree on it if two put it in opposite orders, each by more than any stated margin, and it's otherwise too close to tell if one is within that margin. Signs are counted likewise. A percentage is null where the mean size is within the margin. Agreement between methods doesn't show that they're right.", "quantities": [{"quantity": "the binding energy at the best place found, with the Fermi level at mid-gap unless a note says otherwise, in eV (positive for attraction)", "methods_and_checks": ["Plane-wave PAW DFT, on periodic arrays of dislocations 1 to 4 nm apart. r²SCAN relaxed the structures, and the other methods are single points. This kind of calculation missed its small check against measurements. In Si, r²SCAN binds neutral O 44% and neutral B 90% more strongly than measured, and neutral Au 53% more weakly, though measurements average over sites. A weaker check of sites, mostly against images of nitride alloys, passed with 9 of 10: in eight cases in GaN, AlN and diamond (four from one experiment) r²SCAN puts the solute on the observed side of the core, as its size alone would, and in GaN it picks the dislocation that gathers more Al, but not the one that gathers more Mg. Binding energies in other hosts, and the charge levels, are unchecked."], "members": [{"member": "Si", "note": "Its charge is +1 at the core and +1 in the perfect crystal. Its record lists doubts.", "r²SCAN": 1.49, "HSE06": 1.44, "dielectric-dependent r²SCAN hybrid": 1.48}, {"member": "Ge", "note": "Its charge is +1 at the core and +1 in the perfect crystal. Its Fermi level is 48% of the way up the gap. In r²SCAN the clean cell would itself take up charge at that Fermi level, so the neutral line isn't the true reference there. Its record lists other doubts.", "r²SCAN": 1.35, "HSE06": 1.27, "dielectric-dependent r²SCAN hybrid": 1.35}], "agreement": {"margin": 0.03, "all methods": {"on_each_member's_sign": {"agree": 2, "disagree": 0}, "on_each_pair's_order": {"agree": 1, "disagree": 0}}, "HSE06 against r²SCAN": {"on_each_member's_sign": {"agree": 2, "disagree": 0}, "on_each_pair's_order": {"agree": 1, "disagree": 0}, "mean_difference": -0.065, "mean_absolute_difference_as_percent_of_the_mean_size": 4.6, "mean_absolute_difference_in_changes_between_members_as_percent_of_their_mean_size": 21.4}, "dielectric-dependent r²SCAN hybrid against r²SCAN": {"on_each_member's_sign": {"agree": 2, "disagree": 0}, "on_each_pair's_order": {"agree": 1, "disagree": 0}, "mean_difference": -0.005, "mean_absolute_difference_as_percent_of_the_mean_size": 0.4, "mean_absolute_difference_in_changes_between_members_as_percent_of_their_mean_size": 7.1}}}]}